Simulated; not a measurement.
{"formula": "Ba6PtS", "space_group": "R-3", "property": "plasma frequency and Fermi velocity", "method": {"name": "r²SCAN", "program": "The DFT code and BoltzTraP2 26.3.1", "known_error": "In our tests on 28 metals, its plasma frequencies missed the measured ones by 13% in the median and were mostly too high, most of all in the magnets Fe and FeSn, at 1.7 and 2.6 times the measured."}, "notes": ["BoltzTraP2 interpolated the bands from 2036 irreducible k-points. The sums over the Fermi surface are at 300 K, without spin–orbit coupling. The plasma frequency is Drude's, unscreened. All electrons are taken to have one mean free path λ, which isn't calculated. Correlations that make electrons heavier are left out.", "These are the figures of the magnetic order that is given, and can change much with that order."], "values": {"plasma_frequency_eV": 1.03, "rms_fermi_velocity_1e5_m_per_s": 2.37, "resistivity_times_mean_free_path_1e-16_ohm_m2": 118, "lowest_plasma_frequency_eV": 1.01, "highest_plasma_frequency_eV": 1.06, "resistivity_times_mean_free_path_along_best_axis_1e-16_ohm_m2": 113, "resistivity_times_mean_free_path_along_worst_axis_1e-16_ohm_m2": 121, "spin_polarisation_of_current_percent": 19}, "structure": {"cell": {"a": 7.915, "c": 22.496}, "sites": [["Ba", "18f", 0.0004, 0.3499, 0.7482], ["Pt", "3a", 0, 0, 0], ["S", "3b", 0, 0, 0.5]], "relaxed_in": "r²SCAN", "starting_structure": "a calculated one from the Alexandria database"}, "ground_state": {"method": "r²SCAN", "program": "dft", "energy_above_hull_meV_per_atom": null, "magnetic_order": "ferrimagnetic", "kind_of_order_is_decided_in_this_method": false}, "notes_on_the_results": {"notes": ["The plasma frequency is 1.01 eV in the ab plane and 1.06 along c, with a root mean square of 1.03.", "The resistivity times λ is 121 × 10⁻¹⁶ Ω m² in the ab plane and 113 along c, with a harmonic mean of 118.", "The mean plasma frequency is 0.79 eV for the majority spin and 0.65 eV for the minority spin, which add in squares. In these sums the two spins have 0.22 and 0.15 states per eV and atom, with root-mean-square velocities of 2.36 and 2.39 × 10⁵ m/s. With one relaxation time, the current's spin polarisation is 19%, in favour of the majority spin.", "The remaining notes are on the crystal's structure and ground state.", "The magnetic order is undecided, since the lowest states are too close to rank with confidence. The spin density's absolute value adds up to 3.01 μB per formula unit, and the moments within atomic spheres, without their signs, to 0.14. Before it's relaxed, this state lies 18.1 meV per atom below the one without spin. DFT often gives a metal weak moments that the real one lacks, so this one's may not be real.", "The lowest antiferromagnetic state lies 2.7 meV per atom above this one, with the full k-points and before either is relaxed.", "The energy above the hull has no value, since the competing phases weren't searched for spins that no one atom holds, which could lower them too."]}, "run_times": {"this_property": ["r²SCAN single point with band energies, 2 runs (8 atoms, 400 k-points, spin-polarised): 2.8 min (bands at 40 k-points) and 4.7 min (bands at 112 k-points) on 4 vCPUs (Intel Xeon).", "r²SCAN single point with band energies, 8 runs (8 atoms, 400 k-points, spin-polarised): from 92 s (bands at 825 k-points) to 3.9 min (bands at 1,018 k-points) on 16 vCPUs (Intel Xeon), summing to 19 min.", "BoltzTraP2, band interpolation and Boltzmann transport, 5 runs (8 atoms, 11 bands): from 3 s (112 irreducible k-points) to 29 s (2,036 irreducible k-points) on 4 vCPUs, summing to 47 s.", "Together these used 5.7 vCPU-hours."]}}